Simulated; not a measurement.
{"material": "Ga", "structure_type": "space group Cmcm", "space_group": "Cmcm (63)", "method": "Plane-wave PAW DFT, on a perfect, fully ordered crystal. r²SCAN, PBEsol and RPBE each relaxed it at 0 K within its space group, and searched its primitive cell for a lower electronic or magnetic state. Each keeps its own lattice. The main method is r²SCAN, whose lattice and moments any further method takes, with no such search. Spin–orbit coupling is left out unless it's named. Each film or square line is a flawless single crystal at 295 K, with the bulk's bands, and with walls that are assumed to scatter every electron diffusely. Grain boundaries, liners, surface states and confinement are left out, so the narrowest widths only show that model's limit. It's solved in the relaxation-time approximation, in which each state takes the transport time of the nearest patch of the Fermi surface in the bulk's full Boltzmann solution for scattering by phonons. A mean is over 192 evenly spread orientations, as for long grains in series.", "lab_check": "This model passed its lab check on elemental metals' films. With diffuse faces the main method differed from 16 measured rises in resistivity of thin single-crystal films, of 6 elemental metals and nearly all from one laboratory, by 39% on average (12 too low), where our limit for passing is 50%, and gave about half of the one magnet's. It differed from 12 less certain values by a factor of 1.5 on average. An earlier study of this model missed a stricter limit on more films. Lines are unchecked. No compound has a firm check.", "conventional_cell_by_method": {"r²SCAN": {"a_A": 2.74, "b_A": 7.9347, "c_A": 3.3382}, "PBEsol": {"a_A": 2.7407, "b_A": 7.9408, "c_A": 3.3}, "RPBE": {"a_A": 2.846, "b_A": 8.2643, "c_A": 3.3895}}, "primitive_cell_in_r²SCAN": {"vectors_A": [[1.37, -3.9673, 0.0], [1.37, 3.9673, 0.0], [0.0, 0.0, 3.3382]], "fractional_sites": [["Ga", 0.8662, 0.1338, 0.25], ["Ga", 0.1338, 0.8662, 0.75]]}, "doubts": ["Some of these results are doubtful; see the notes after them."], "largest_difference_from_a_fuller_solution_on_the_Cartesian_axes_at_5_to_20_nm_percent": {"r²SCAN": 2.1}, "widths_nm": [2, 3, 4, 5, 7, 10, 15, 20, 30, 50], "mean_resistivity_uohm_cm": {"r²SCAN": {"bulk": 10.0, "film": [28.1, 22.5, 19.6, 17.7, 15.5, 13.9, 12.5, 11.8, 11.2, 10.7], "line": [48.8, 36.0, 29.5, 25.5, 21.0, 17.6, 14.9, 13.6, 12.3, 11.4]}}, "least_and_most_of_the_orientations_tried_in_r²SCAN_uohm_cm": {"film": {"5 nm": [11.6, 23.8], "10 nm": [9.6, 16.8], "20 nm": [8.59, 14.1]}, "line": {"5 nm": [17.8, 32.8], "10 nm": [12.9, 21.5], "20 nm": [10.3, 16.1]}}, "by_top_face_in_r²SCAN_uohm_cm": {"(001), with the current along [100]": {"film": {"5 nm": 19.0, "10 nm": 15.9, "20 nm": 14.1}, "line": {"5 nm": 23.7, "10 nm": 18.2, "20 nm": 15.3}}, "(001), with the current at right angles to [100]": {"film": {"5 nm": 23.8, "10 nm": 16.8, "20 nm": 13.3}, "line": {"5 nm": 29.2, "10 nm": 19.3, "20 nm": 14.4}}, "(100), with the current along [001]": {"film": {"5 nm": 11.6, "10 nm": 9.6, "20 nm": 8.59}, "line": {"5 nm": 19.2, "10 nm": 13.3, "20 nm": 10.3}}, "(100), with the current at right angles to [001]": {"film": {"5 nm": 15.5, "10 nm": 12.7, "20 nm": 11.4}, "line": {"5 nm": 29.3, "10 nm": 19.3, "20 nm": 14.4}}, "(010), with the current along [100]": {"film": {"5 nm": 17.7, "10 nm": 15.0, "20 nm": 13.6}, "line": {"5 nm": 23.7, "10 nm": 18.2, "20 nm": 15.3}}, "(010), with the current at right angles to [100]": {"film": {"5 nm": 14.6, "10 nm": 11.2, "20 nm": 9.36}, "line": {"5 nm": 19.2, "10 nm": 13.3, "20 nm": 10.3}}, "(110), with the current along [001]": {"film": {"5 nm": 11.9, "10 nm": 9.79, "20 nm": 8.69}, "line": {"5 nm": 19.2, "10 nm": 13.3, "20 nm": 10.4}}, "(110), with the current at right angles to [001]": {"film": {"5 nm": 16.4, "10 nm": 13.5, "20 nm": 11.9}, "line": {"5 nm": 30.3, "10 nm": 19.9, "20 nm": 14.8}}, "(101), with the current along [10-1]": {"film": {"5 nm": 17.5, "10 nm": 13.4, "20 nm": 11.3}, "line": {"5 nm": 23.3, "10 nm": 16.5, "20 nm": 12.8}}, "(101), with the current at right angles to [10-1]": {"film": {"5 nm": 19.1, "10 nm": 14.6, "20 nm": 12.2}, "line": {"5 nm": 29.3, "10 nm": 19.4, "20 nm": 14.5}}, "(011), with the current along [100]": {"film": {"5 nm": 18.8, "10 nm": 15.7, "20 nm": 14.0}, "line": {"5 nm": 23.8, "10 nm": 18.3, "20 nm": 15.3}}, "(011), with the current at right angles to [100]": {"film": {"5 nm": 19.5, "10 nm": 14.6, "20 nm": 12.1}, "line": {"5 nm": 24.6, "10 nm": 17.0, "20 nm": 13.2}}, "(111), with the current along [1-10]": {"film": {"5 nm": 19.9, "10 nm": 15.0, "20 nm": 12.6}, "line": {"5 nm": 30.7, "10 nm": 20.2, "20 nm": 15.0}}, "(111), with the current at right angles to [1-10]": {"film": {"5 nm": 16.2, "10 nm": 12.7, "20 nm": 10.9}, "line": {"5 nm": 23.7, "10 nm": 16.3, "20 nm": 12.6}}}, "no_result": {"PBEsol": "Its harmonic phonons have imaginary modes, of up to 0.43i meV, beside which the resistivity has no converged value. With any such modes left out, the bulk's mean came to 8.88 µΩ cm at 295 K, which may be far off.", "RPBE": "Its harmonic phonons have imaginary modes, of up to 1.3i meV, beside which the resistivity has no converged value. With any such modes left out, the bulk's mean came to 15.3 µΩ cm at 295 K, which may be far off."}, "mean_resistivity_of_a_10_nm_line": {"over_copper's_in_the_same_functional": {"r²SCAN": 2.16}}, "mean_resistivity_of_a_5_nm_line": {"over_copper's_in_the_same_functional": {"r²SCAN": 1.76}}, "notes_on_the_results": {"doubts": ["In RPBE the program warned that its phonons hadn't converged with their meshes.", "Its lattice has imaginary harmonic phonons at 295 K in PBEsol and RPBE, of up to 1.3i meV. Whether the real crystal keeps this structure wasn't calculated."]}, "run_times": ["r²SCAN relaxation of the crystal, with a search for lower electronic states, in the DFT code (2 atoms): 153 s on 32 vCPUs (Intel Xeon).", "PBEsol relaxation of the crystal, with a search for lower electronic states, in the DFT code (2 atoms): 30 s on 32 vCPUs (AMD EPYC).", "RPBE relaxation of the crystal, with a search for lower electronic states, in the DFT code (2 atoms): 35 s on 32 vCPUs (AMD EPYC).", "r²SCAN phonons and phonon-limited resistivity, in the DFT code (2 atoms): 938 s on 32 vCPUs (AMD EPYC 9755).", "PBEsol phonons and phonon-limited resistivity, in the DFT code (2 atoms): 347 s on 32 vCPUs (AMD EPYC).", "RPBE phonons and phonon-limited resistivity, in the DFT code (2 atoms): 361 s on 32 vCPUs (Intel Xeon)."]}